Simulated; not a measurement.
{"formula": "CuCd2GaTe4", "space_group": "I-42m", "property": "piezoelectric response", "method": {"name": "r²SCAN+rVV10, from the Berry phases and stresses of strained cells, the Born charges and the vibrations at Γ, at 0 K, with the response to a field in r²SCAN", "program": "dft", "known_error": "In our tests of r²SCAN on three crystals like wurtzite, d₃₃ was 2 to 20% from the measured one, and a soft crystal's coefficients, or those whose electrons' and atoms' parts largely cancel, can be much further off."}, "notes": ["The coefficients are the independent ones of one domain, in Voigt's notation, with x along a and y in the plane of a and b. e is for a held strain, and d for a free crystal.", "The values leave out spin–orbit coupling.", "The remaining notes are on the crystal's structure and ground state.", "r²SCAN+rVV10 puts Cu's and Ag's filled d levels too high, so such a compound's gap is typically 0.6 to 1.1 eV too narrow, and can close.", "With spin–orbit coupling a gap in r²SCAN+rVV10 is usually too narrow, so it needn't be nearer the real one than the gap without."], "caution": "Some of these results are doubtful; see the notes after them.", "structure": {"cell": {"a": 6.219, "c": 12.655}, "sites": [["Cu", "2a", 0, 0, 0], ["Cd", "4d", 0, 0.5, 0.25], ["Ga", "2b", 0, 0, 0.5], ["Te", "8i", 0.246, 0.246, 0.1125]], "relaxed_in": "r²SCAN+rVV10", "starting_structure": "a calculated one from the Materials Project"}, "values": {"largest_longitudinal_e_C_per_m2": null, "largest_longitudinal_d_pC_per_N": null, "largest_shear_d_pC_per_N": null, "size_of_hydrostatic_d_pC_per_N": null, "largest_longitudinal_g_mV_m_per_N": null, "largest_thickness_coupling_k2_percent": null, "largest_shear_thickness_coupling_k2_percent": null, "largest_clamped_film_e31f_C_per_m2": null, "largest_harvesting_figure_GPa": null, "e_C_per_m2": null, "d_pC_per_N": null}, "ground_state": {"method": "r²SCAN+rVV10", "program": "dft", "energy_above_hull_meV_per_atom": 24, "magnetic_order": "none"}, "notes_on_the_results": {"notes": ["The numbers that follow are only as calculated, and are too unsure to count as results. The response to a field didn't converge with the k-points. The DFT code puts the error of ε∞ at 0.66.", "Piezoelectric stress coefficients, with x along a and y in the plane of a and b: e₁₄ = 0.06 and e₃₆ = 0.01 C/m². Strain coefficients, for a free crystal, as calculated but too unsure to count: d₁₄ = 2.6 and d₃₆ = 0.5 pC/N.", "Elastic constants, with the atoms free and no field: C₁₁ = 63.4, C₁₂ = 40.6, C₁₃ = 41.7, C₃₃ = 67.8, C₄₄ = 24.7 and C₆₆ = 26.7 GPa.", "The longitudinal e is largest in size along (x, y, z) = (0.58, 0.58, 0.58), at +0.05 C/m². Of that, −0.72 comes from the electrons with the atoms held, and +0.77 from the atoms' shifts.", "A plate's most nearly longitudinal thickness vibration has a coupling k² of under 0.1%, however the plate is cut. A shear thickness vibration's k² is up to 0.2%, with the normal along the lattice's [110].", "In a film that its substrate holds in the plane, the transverse coefficient e₃₁,f, which is the charge on its faces for a stretch in the plane, is up to 0.07 C/m² in size, with the film's normal along (x, y, z) = (0.56, 0.56, 0.62). The harvesting figure e₃₁,f²/ε is under 0.1 GPa.", "In size, the largest longitudinal d is 1.1 pC/N, along (x, y, z) = (0.58, 0.58, 0.58). The largest voltage coefficient g of a plate with electrodes on its faces, which is d over the free crystal's permittivity, both along its normal, is 10.2 mV m/N, along (x, y, z) = (0.58, 0.58, 0.58). The largest shear coefficient of any cut is 2.6 pC/N in size, with the field along a, and the shear in the plane normal to the field. The crystal isn't polar, so an equal pressure on all sides gives no polarisation.", "No total e here reaches 0.1 C/m², and two programs' values can differ by 0.02 C/m², so e and the figures that follow from it are rough."]}, "run_times": {"this_property": ["r²SCAN+rVV10 finite-difference Γ-point phonons with their ground state (8 atoms, 147 k-points): 3.2 min on 16 vCPUs (AMD EPYC).", "r²SCAN DFPT permittivity and Born charges with their ground state, 2 runs (8 atoms): 9.3 min (147 k-points, 320-point k-mesh for the field's response in a reduced basis) and 16 min (600 k-points, 600-point k-mesh for the field's response in a reduced basis) on 16 vCPUs (Intel Xeon).", "r²SCAN+rVV10 single point with Berry-phase polarisation, 5 runs (8 atoms, 8×8×8 k-mesh): 58 s to 2.0 min each on 16 vCPUs, summing to 7.2 min.", "Together these used 9.5 vCPU-hours."]}}